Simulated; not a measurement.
{"formula": "Sc4NiZnGa2", "space_group": "R-3m", "property": "relaxed structure and formation energy", "method": {"name": "r²SCAN", "program": "dft", "known_error": "On alloys and other crystals with few anions or none in our tests, it missed measured formation enthalpies by 0.05 eV per atom and volumes by 1.5% on average. Its competing phases and elements may have used any of our builds. Put on one zero, their energies agreed within 0.13 meV per atom in nine of ten, but about one magnetic run in fifty ended in another state."}, "notes": ["A learned potential took the relaxation's first steps, and DFT finished it. No distortion of lower symmetry was looked for, except any that an order of spins or orbitals brings, so the crystal may be unstable against one.", "The hull is built from a list of measured and predicted phases of these elements, in the same method. Most of those were relaxed by a learned potential and then loosely by DFT, which in a few left the potential's cell as it was.", "In our tests the cohesive energies of 22 transition metals missed by 0.4 eV per atom on average, and a compound carries its elements' errors in proportion.", "The states at the Fermi level are averaged over about 0.1 eV.", "A label such as Sc1 counts that element's sites, in the structure's order.", "Our list of phases has no other structure of this formula, so none was compared."], "structure": {"cell": {"a": 4.664, "c": 22.715}, "sites": [["Sc", "6c", 0, 0, 0.1206], ["Sc", "6c", 0, 0, 0.3716], ["Ni", "3a", 0, 0, 0], ["Zn", "3b", 0, 0, 0.5], ["Ga", "6c", 0, 0, 0.2474]], "relaxed_in": "r²SCAN", "before_relaxation": {"source": "a calculated one from the Alexandria database", "space_group": "R-3m", "cell": {"a": 4.693, "c": 22.88}, "sites": [["Sc", "6c", 0, 0, 0.1209], ["Sc", "6c", 0, 0, 0.3718], ["Ni", "3a", 0, 0, 0], ["Zn", "3b", 0, 0, 0.5], ["Ga", "6c", 0, 0, 0.2476]]}}, "values": {"formation_energy_eV_per_atom": -0.558, "energy_above_hull_meV_per_atom": 27, "cohesive_energy_eV_per_atom": 4.05, "band_gap_eV": 0.0, "states_at_fermi_level_per_eV_per_atom": 0.47, "unenhanced_sommerfeld_coefficient_mJ_per_K2_per_mol_of_atoms": 1.11, "density_g_per_cm3": 5.16, "volume_Å3_per_atom": 17.83, "magnetic_order": "none", "dimensions_of_bonding": 3, "is_polar": false, "nearest_neighbours_Å": {"Sc–Ni": 2.74, "Sc–Ga": 2.81, "Sc–Zn": 2.89}, "neighbours": {"Sc1": "1 Ni at 2.74 Å, 4 Ga (3 at 2.81 and 1 at 2.88 Å), 3 Zn at 2.89 Å and 6 Sc (3 at 3.28 and 3 at 3.41 Å)", "Sc2": "4 Ga (1 at 2.82 and 3 at 2.90 Å), 3 Ni at 2.83 Å, 1 Zn at 2.92 Å and 6 Sc (3 at 3.21 and 3 at 3.28 Å)", "Ni": "8 Sc (2 at 2.74 and 6 at 2.83 Å) [cube]", "Zn": "8 Sc (6 at 2.89 and 2 at 2.92 Å) and 6 Ga at 3.26 Å", "Ga": "8 Sc at 2.81 to 2.90 Å and 3 Zn at 3.26 Å"}, "shortest_distances_of_other_pairs_Å": {"Ni–Ga": 3.33}, "lowest_mixture_of_other_formulas": [{"formula": "Sc11Ni4Ga9", "space_group": "Cmmm", "share_of_atoms": 0.333, "formation_energy_eV_per_atom": -0.674, "structure_is_from": "Alexandria"}, {"formula": "Sc3Ga2", "space_group": "I4/mcm", "share_of_atoms": 0.312, "formation_energy_eV_per_atom": -0.643, "structure_is_from": "the Materials Project"}, {"formula": "ScZn", "space_group": "Pm-3m", "share_of_atoms": 0.181, "formation_energy_eV_per_atom": -0.407, "structure_is_from": "the Materials Project"}, {"formula": "Sc2Ni2Zn", "space_group": "Immm", "share_of_atoms": 0.174, "formation_energy_eV_per_atom": -0.493, "structure_is_from": "OQMD"}], "energy_above_that_mixture_meV_per_atom": 27}, "notes_on_the_results": {"notes": ["The formation energy is relative to hcp Sc (ferromagnetic in r²SCAN, unlike the real metal; the moments lower that metal by about 40 meV per Sc atom), ferromagnetic fcc Ni, hcp Zn and α-Ga.", "No lower state came from starting with parallel or opposed spins."]}, "run_times": {"relaxation_and_ground_state": ["The learned potential PET-OMat, first guess at the structure, which DFT may not use (8 atoms): 10 s on 4 vCPUs (AMD EPYC).", "r²SCAN single point, 7 runs: from 9 s (8 atoms, 256 k-points, light settings) to 19 s (16 atoms, 128 k-points, spin-polarised, light settings) on 4 vCPUs (AMD EPYC), summing to 93 s.", "r²SCAN single point, 2 runs (16 atoms, 128 k-points, spin-polarised, light settings): 17 to 19 s each on 16 vCPUs (AMD EPYC).", "r²SCAN relaxation (8 atoms, 256 k-points, 4 steps): 16 s on 4 vCPUs (AMD EPYC).", "r²SCAN single point with band energies (8 atoms, 338 k-points, bands at 154 k-points): 13 s on 4 vCPUs (AMD EPYC).", "Together these used 18 vCPU-minutes."]}}